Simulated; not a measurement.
{"formula": "LiCl·H2O", "space_group": "Cmcm", "property": "point defect", "of": {"defect": "N on O's site"}, "method": {"name": "DD-RSH-CAM supercell at one k-point, with the atoms held where r²SCAN left them after a search in PBEsol, and corrected for its size", "program": "VASP 6.6.1, with our DFT code for the band gap and the permittivities, and pydefect 0.10.1 for the correction", "known_error": "Four deep acceptors' levels were 0.4 to 1.2 eV deeper than measured."}, "notes": ["Charges from +3 to −1 were calculated, in a supercell of 80 atoms whose images lie 10.7 Å apart. There, at one mean-value k-point, away from Γ, VASP relaxed 17 defect structures with PBEsol, and then, with r²SCAN, the best at each charge that the defect held. A relaxation stops, often at its first step in the second functional, once it is predicted to gain under 4 meV more in the first or 8 meV in the second, and that gain is counted. One that runs out of steps may have up to 50 meV left. The size correction (after Kumagai and Oba) uses a static permittivity of 8.6 to 9.5 by axis.", "The remaining notes are on the crystal's structure and ground state.", "The gap in r²SCAN is typically 20 to 30% too narrow, by our tests."], "caution": "Some of these results are doubtful; see the notes after them.", "values": {"host_band_gap_eV": 9.24, "stable_charges": [3, 1, 0, -1], "further_charges_may_be_stable": true, "transition_levels": [{"charges": "+3/+1", "above_valence_band_eV": 1.74, "below_conduction_band_eV": 7.5}, {"charges": "+1/0", "above_valence_band_eV": 3.67, "below_conduction_band_eV": 5.58}, {"charges": "0/-1", "above_valence_band_eV": 4.9, "below_conduction_band_eV": 4.34}]}, "structure": {"cell": {"a": 7.592, "b": 7.681, "c": 7.591}, "sites": [["Li", "4a", 0, 0, 0], ["Li", "4c", 0, 0.3197, 0.25], ["O", "8f", 0, 0.2652, 0.507], ["H", "16h", 0.1004, 0.3147, 0.5705], ["Cl", "8g", 0.2389, 0.0248, 0.25]], "relaxed_in": "r²SCAN", "starting_structure": "a measured one from the Crystallography Open Database"}, "ground_state": {"method": "r²SCAN", "program": "our DFT code", "energy_above_hull_meV_per_atom": 0, "magnetic_order": "none"}, "notes_on_the_results": {"notes": ["VASP then ran DD-RSH-CAM on five of the defect's structures and on the perfect cell, with the atoms held. Those are the states that were stable in r²SCAN or might become so, and the hybrid hasn't tested any other charge. The valence-band top is the perfect cell's highest level, moved by r²SCAN's step from its k-point to the true top, and the gap of 9.2 eV is DD-RSH-CAM's by our DFT code. DD-RSH-CAM's share of exact exchange falls from 100% at short range to 39% at long range, which is the inverse of the crystal's electronic permittivity, and is half way between at 0.4 Å.", "As the Fermi level rises through the gap, the defect's charge goes from +3 to +1, then 0, then −1. (+3/+1) lies 1.74 eV above the valence-band top and 7.50 eV below the conduction-band bottom. It takes more than one electron at once (negative U), and there the charge +2 lies 0.20 eV higher. (+1/0) lies 3.67 eV above the valence-band top and 5.58 eV below the conduction-band bottom. (0/−1) lies 4.90 eV above the valence-band top and 4.34 eV below the conduction-band bottom.", "Counting from the valence-band top, the study from r²SCAN's energies, in HSE06's gap of 6.9 eV, has (+3/+1) at 0.22 eV; (+1/0) at 2.20 eV; (0/−1) at 3.33 eV. That puts (+3/+1) 6.72 eV, (+1/0) 4.74 eV and (0/−1) 3.61 eV below HSE06's conduction-band bottom.", "At a charge of −1, it has 2 H at 1.02 Å, where O had 2 H at 0.98 Å. At a charge of 0, with one unpaired electron and 90% of the atoms' spin on one N, it has 2 H at 1.03 Å, where O had 2 H at 0.98 Å. At a charge of +1, it has 2 H at 1.03 Å, where O had 2 H at 0.98 Å, and lies 0.7 Å off the site, and one H atom has moved 1.0 Å off its site. At a charge of +3, it has 2 H at 1.03 Å, where O had 2 H at 0.98 Å, and lies 1.6 Å off the site, and one Cl atom has moved 2.5 Å towards the defect's site, and two Cl have formed a bond of 2.08 Å.", "At a charge of +3, DD-RSH-CAM leaves a force of 1.5 eV/Å, net of any in the perfect cell, on an atom, so that state might gain up to some tenths of an eV by relaxing.", "No charge more positive than +3 was calculated, though it may reach one, so a level may be missing. Only the nearest neighbours are listed, so longer bonds may be left out.", "In the study in r²SCAN, the last hole at a charge of +3 is bound hardly more deeply, if at all, than one that traps itself in the perfect crystal, which gains 1.30 eV with its self-interaction avoided. So it may belong or pass to the host, and that charge may not be stable. In our tests on nine oxides of Zn, Cd or main-group metals, DD-RSH-CAM's gap was always wider than the measured one, by 0.7 eV on average. So this gap may be too wide, and levels may lie nearer one edge or both than is given."]}, "run_times": {"this_property": ["Our DFT code, r²SCAN DFPT permittivity and Born charges with their ground state (20 atoms, 36 k-points, further k-points of its own for the field's response): 9 s on 16 vCPUs (AMD EPYC).", "Our DFT code, RPA@r²SCAN dielectric matrix at one q-point with its ground state (20 atoms, 2 k-points, 923 empty bands, 150 eV screening cutoff): 11 s on 16 vCPUs (AMD EPYC).", "Our DFT code, DD-RSH-CAM single point (20 atoms, 32 k-points): 25 s on 16 vCPUs (AMD EPYC).", "Our DFT code, DD-RSH-CAM's screened stand-in single point with band energies (20 atoms, 32 k-points, bands at 1 k-point): 33 s on 16 vCPUs (AMD EPYC).", "Our DFT code, r²SCAN single point (20 atoms, 36 k-points): 7 s on 4 vCPUs (AMD EPYC).", "Our DFT code, HSE06 single point with band energies (20 atoms, 32 k-points, bands at 1 k-point): 22 s on 16 vCPUs (AMD EPYC).", "Our DFT code, r²SCAN single point with band energies (20 atoms, 108 k-points, bands at 4 k-points): 10 s on 4 vCPUs (AMD EPYC).", "Our DFT code, r²SCAN DFPT Γ-point phonons, permittivity and Born charges with their ground state (20 atoms, 36 k-points, further k-points of its own for the field's response): 22 s on 16 vCPUs (AMD EPYC).", "pydefect, finite-size charge corrections, 22 runs: 2 to 3 s each on 4 vCPUs, summing to 54 s.", "Its runs, timed or not, include those on the perfect crystal, and the semilocal search for the defect's structures."]}}